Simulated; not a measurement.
{"series": "The residual resistivity of Al (fcc) with W on sites of Al", "what_changes": "their number", "about": "These values are gathered from the members' own records, and the series may have further members that aren't given here. A pair of members is compared in the methods that have both. The methods disagree on it if two put it in opposite orders, each by more than any stated margin, and it's otherwise too close to tell if one is within that margin. Signs are counted likewise. A percentage is null where the mean size is within the margin. Agreement between methods doesn't show that they're right.", "quantities": [{"quantity": "the residual resistivity, in µΩ·cm", "methods_and_checks": ["The Kubo–Greenwood formula on plane-wave DFT in VASP, with our own extrapolation from an added scattering rate η to none, in three random supercells of about 200 sites, with their atoms at rest after relaxations by a learned potential and then PBEsol. The cells' scatter leaves a value unsure by several per cent or more, in all the methods alike, so close members' order is unsure. We didn't calculate whether a crystal would hold so much disorder. We compared about 680 of our results with about 3 defects for each 100 sites, in PBEsol, with the dilute limit by another method and program, which they needn't match exactly. In hosts with ample carriers, about 530 defects with no spin gave a median of 0.99 times that limit, with four fifths between 0.78 and 1.22 times, and all between 0.3 and 2.5. Another 70 weak scatterers, whose limit is under 5 µΩ·cm, gave 0.8 to 2.3 times, and 34 that were run with spin 0.2 to 1.9. In semimetals and other hosts with few carriers, 46 gave 0.1 to 3.3 times. That leaves out the cases that we call unresolved and ten whose guests lay in another place, and no larger amount was compared. The functionals share these errors, so their spread is no bound on them. This method narrowly passed its lab check on crystals. r²SCAN (or PBEsol, for three with moments) was off by a factor of 1.32 on average, where our limit for passing is 1.35, against the measured residual resistivities of 21 crystals with 2 to 26% of vacancies or solutes. It gave 0.6 to 1.3 times the measured value, but 3.5 times for one nitride whose perfect crystal is unstable. It put in the right order all ten pairs that differ only in amount, and whose measured values differ by over 20%. None had interstitials or exchanged atoms, and none was of NiAl, TiN, Ru, Mo, Rh or Ir."], "members": [{"member": "2.9 for each 100 of all its sites", "r²SCAN": 20.8, "PBEsol": 20.0, "LDA": 19.7}, {"member": "5.8 for each 100 of all its sites", "r²SCAN": 44.8, "PBEsol": 42.8, "LDA": 42.3}, {"member": "12.0 for each 100 of all its sites", "r²SCAN": 89.6, "PBEsol": 87.2, "LDA": 86.8}], "agreement": {"margin": 2.0, "all methods": {"on_each_member's_sign": {"agree": 3, "disagree": 0}, "on_each_pair's_order": {"agree": 3, "disagree": 0}}, "PBEsol against r²SCAN": {"on_each_member's_sign": {"agree": 3, "disagree": 0}, "on_each_pair's_order": {"agree": 3, "disagree": 0}, "mean_difference": -1.73, "mean_absolute_difference_as_percent_of_the_mean_size": 3.4, "mean_absolute_difference_in_changes_between_members_as_percent_of_their_mean_size": 2.3}, "LDA against r²SCAN": {"on_each_member's_sign": {"agree": 3, "disagree": 0}, "on_each_pair's_order": {"agree": 3, "disagree": 0}, "mean_difference": -2.13, "mean_absolute_difference_as_percent_of_the_mean_size": 4.1, "mean_absolute_difference_in_changes_between_members_as_percent_of_their_mean_size": 2.5}}}]}